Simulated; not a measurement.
{"formula": "Tl2SnO3", "space_group": "Pnma", "property": "phonon spectrum", "method": {"name": "harmonic phonons by finite displacements in r²SCAN", "program": "The DFT code for the forces and phonopy 4.13 for the interpolation, with our own scripts for the force constants and sums", "known_error": "In our tests of r²SCAN on insulators without moments, the highest optical frequency at Γ, without any longitudinal shift, was typically 1.3% from the measured one (91 crystals) and the entropy at 298 K 1.2% (62), with nine in ten within about 6 and 4%, but one soft polar mode was 30% too low."}, "notes": ["The force constants are from frozen waves at 12 distinct wavevectors, on a superlattice that is at least 12 Å across.", "The LO–TO splitting is from Born charges and ε∞ found by perturbation theory with r²SCAN.", "The sums over the modes are given whether or not the crystal survives to each temperature, and leave out anharmonicity and thermal expansion.", "An instability between the calculated wavevectors could be missed, as could a weak one to a uniform strain.", "The Debye temperature is that of a Debye spectrum with the same mean frequency, and can lie far from the usual one, which rests on the sound waves.", "The dispersion's lines are in the reciprocal axes of the conventional cell, and run from Γ up to the wave that doubles the primitive cell. A point with * is interpolated, which is least sure for the lowest branches, and can make a real mode imaginary. At ζ = 0 the longitudinal modes have their shift for that direction.", "Wavevectors q are in the reciprocal axes of the conventional cell.", "The vibrations are calculated without spin–orbit coupling, which can shift them with such heavy atoms.", "The remaining notes are on the crystal's structure and ground state.", "The gap in r²SCAN is typically 20 to 30% too narrow, by our tests."], "values": {"has_imaginary_modes": false, "highest_frequency_cm-1": 581, "optical_frequencies_at_gamma_cm-1": [24, 26, 27, 29, 30, 31, 32, 34, 35, 36, 38, 42, 48, 55, 58, 60, 60, 63, 72, 75, 78, 89, 90, 95, 105, 113, 114, 117, 124, 134, 140, 199, 204, 239, 241, 244, 245, 246, 247, 248, 254, 317, 319, 320, 321, 336, 365, 385, 385, 399, 420, 420, 422, 425, 438, 438, 447, 448, 455, 457, 487, 500, 526, 528, 529, 576, 579, 579, 581], "frequencies_at_zone_boundary_cm-1": {"q = (0, 0, 1/2)": [16, 16, 20, 20, 23, 23, 31, 31, 35, 35, 36, 36, 37, 37, 41, 41, 53, 53, 59, 59, 69, 69, 81, 81, 95, 95, 104, 104, 114, 114, 120, 120, 137, 137, 201, 201, 242, 242, 244, 244, 246, 246, 251, 251, 318, 318, 321, 321, 374, 374, 385, 385, 417, 417, 421, 421, 428, 428, 447, 447, 462, 462, 494, 494, 515, 515, 530, 530, 578, 578, 580, 580], "q = (1/2, 0, 0)": [19, 19, 20, 20, 33, 33, 34, 34, 38, 38, 38, 38, 42, 42, 44, 44, 51, 51, 57, 57, 59, 59, 72, 72, 94, 94, 98, 98, 114, 114, 132, 132, 140, 140, 202, 202, 242, 242, 247, 247, 249, 249, 264, 264, 318, 318, 326, 326, 340, 340, 385, 385, 405, 405, 421, 421, 431, 431, 447, 447, 467, 467, 481, 481, 528, 528, 542, 542, 578, 578, 579, 579], "q = (1/2, 0, 1/2)": [20, 20, 28, 28, 32, 32, 36, 36, 36, 36, 37, 37, 39, 39, 44, 44, 47, 47, 59, 59, 66, 66, 73, 73, 95, 95, 95, 95, 114, 114, 130, 130, 139, 139, 201, 201, 244, 244, 246, 246, 255, 255, 256, 256, 318, 318, 336, 336, 337, 337, 385, 385, 407, 407, 421, 421, 424, 424, 447, 447, 470, 470, 486, 486, 529, 529, 539, 539, 578, 578, 579, 579], "q = (0, 1/2, 0)": [23, 23, 32, 32, 42, 42, 42, 42, 48, 48, 60, 60, 74, 74, 78, 78, 86, 86, 90, 90, 95, 95, 103, 103, 137, 137, 138, 138, 171, 171, 172, 172, 230, 230, 242, 242, 252, 252, 252, 252, 265, 265, 275, 275, 317, 317, 325, 325, 348, 348, 353, 353, 382, 382, 403, 403, 469, 469, 478, 478, 503, 503, 505, 505, 509, 509, 511, 511, 559, 559, 565, 565], "q = (0, 1/2, 1/2)": [23, 23, 32, 32, 42, 42, 43, 43, 48, 48, 60, 60, 74, 74, 78, 78, 86, 86, 90, 90, 95, 95, 103, 103, 137, 137, 138, 138, 171, 171, 171, 171, 229, 229, 245, 245, 252, 252, 253, 253, 267, 267, 272, 272, 316, 316, 325, 325, 345, 345, 356, 356, 384, 384, 403, 403, 467, 467, 480, 480, 501, 501, 505, 505, 509, 509, 513, 513, 559, 559, 565, 565], "q = (1/2, 1/2, 0)": [26, 26, 26, 26, 42, 42, 42, 42, 55, 55, 55, 55, 77, 77, 77, 77, 88, 88, 88, 88, 99, 99, 99, 99, 137, 137, 137, 137, 171, 171, 171, 171, 231, 231, 231, 231, 251, 251, 251, 251, 270, 270, 270, 270, 323, 323, 323, 323, 352, 352, 352, 352, 388, 388, 388, 388, 475, 475, 475, 475, 503, 503, 503, 503, 511, 511, 511, 511, 563, 563, 563, 563], "q = (1/2, 1/2, 1/2)": [26, 26, 26, 26, 42, 42, 42, 42, 55, 55, 55, 55, 77, 77, 77, 77, 88, 88, 88, 88, 99, 99, 99, 99, 137, 137, 137, 137, 171, 171, 171, 171, 231, 231, 231, 231, 251, 251, 251, 251, 270, 270, 270, 270, 323, 323, 323, 323, 352, 352, 352, 352, 390, 390, 390, 390, 474, 474, 474, 474, 504, 504, 504, 504, 511, 511, 511, 511, 563, 563, 563, 563]}, "dispersion_cm-1": {"(ζ, 0, 0)": {"ζ = 0": [0, 0, 0, 24, 26, 27, 29, 30, 31, 32, 34, 35, 36, 39, 43, 49, 55, 58, 60, 60, 63, 73, 75, 78, 89, 90, 97, 105, 113, 114, 124, 134, 137, 140, 199, 204, 239, 241, 243, 245, 246, 248, 254, 264, 317, 319, 320, 322, 336, 365, 385, 385, 399, 420, 422, 425, 438, 438, 447, 448, 455, 457, 475, 487, 525, 528, 529, 552, 576, 579, 579, 581], "ζ = 1/4*": [10, 11, 24, 25, 28, 31, 32, 33, 33, 33, 34, 35, 37, 38, 43, 50, 52, 56, 59, 60, 60, 69, 73, 75, 91, 93, 96, 103, 113, 114, 128, 135, 137, 140, 200, 203, 242, 243, 243, 246, 248, 248, 257, 265, 317, 319, 321, 326, 333, 358, 385, 385, 401, 415, 420, 421, 428, 442, 447, 448, 457, 467, 476, 485, 528, 529, 532, 549, 577, 579, 579, 580], "ζ = 1/2": [19, 19, 20, 20, 33, 33, 34, 34, 38, 38, 38, 38, 42, 42, 44, 44, 51, 51, 57, 57, 59, 59, 72, 72, 94, 94, 98, 98, 114, 114, 132, 132, 140, 140, 202, 202, 242, 242, 247, 247, 249, 249, 264, 264, 318, 318, 326, 326, 340, 340, 385, 385, 405, 405, 421, 421, 431, 431, 447, 447, 467, 467, 481, 481, 528, 528, 542, 542, 578, 578, 579, 579]}, "(0, ζ, 0)": {"ζ = 0": [0, 0, 0, 24, 26, 27, 29, 30, 31, 32, 34, 35, 36, 39, 42, 48, 55, 58, 60, 63, 65, 72, 75, 78, 89, 90, 95, 105, 113, 114, 117, 124, 134, 140, 199, 204, 239, 243, 245, 246, 247, 248, 254, 299, 317, 320, 321, 336, 349, 365, 385, 385, 399, 421, 422, 425, 438, 438, 447, 448, 455, 457, 466, 487, 500, 525, 528, 529, 576, 579, 579, 581], "ζ = 1/4": [23, 25, 29, 34, 39, 40, 42, 46, 51, 54, 62, 66, 68, 68, 69, 70, 71, 71, 75, 75, 81, 83, 86, 93, 100, 104, 131, 131, 135, 135, 162, 163, 201, 203, 203, 204, 225, 232, 236, 239, 264, 273, 276, 280, 305, 308, 317, 326, 358, 365, 368, 374, 394, 394, 399, 403, 442, 443, 458, 458, 480, 492, 501, 504, 507, 513, 526, 527, 567, 570, 570, 573], "ζ = 1/2": [23, 23, 32, 32, 42, 42, 42, 42, 48, 48, 60, 60, 74, 74, 78, 78, 86, 86, 90, 90, 95, 95, 103, 103, 137, 137, 138, 138, 171, 171, 172, 172, 230, 230, 242, 242, 252, 252, 252, 252, 265, 265, 275, 275, 317, 317, 325, 325, 348, 348, 353, 353, 382, 382, 403, 403, 469, 469, 478, 478, 503, 503, 505, 505, 509, 509, 511, 511, 559, 559, 565, 565]}, "(0, 0, ζ)": {"ζ = 0": [0, 0, 0, 24, 27, 28, 29, 30, 31, 32, 34, 35, 36, 39, 42, 48, 55, 58, 60, 60, 63, 72, 78, 81, 89, 95, 105, 107, 113, 114, 117, 124, 134, 140, 199, 204, 241, 241, 243, 245, 246, 247, 248, 254, 317, 319, 320, 321, 365, 385, 385, 389, 399, 420, 421, 422, 433, 438, 447, 448, 455, 457, 487, 500, 502, 528, 529, 534, 576, 579, 580, 581], "ζ = 1/4*": [9, 10, 14, 22, 25, 27, 28, 30, 33, 34, 34, 36, 36, 38, 42, 48, 50, 58, 59, 60, 65, 72, 80, 81, 90, 98, 101, 107, 113, 114, 118, 123, 135, 139, 200, 203, 240, 242, 244, 245, 245, 247, 248, 254, 317, 319, 320, 321, 367, 382, 385, 385, 407, 420, 421, 421, 431, 432, 447, 448, 458, 461, 489, 500, 504, 526, 529, 532, 577, 579, 580, 580], "ζ = 1/2": [16, 16, 20, 20, 23, 23, 31, 31, 35, 35, 36, 36, 37, 37, 41, 41, 53, 53, 59, 59, 69, 69, 81, 81, 95, 95, 104, 104, 114, 114, 120, 120, 137, 137, 201, 201, 242, 242, 244, 244, 246, 246, 251, 251, 318, 318, 321, 321, 374, 374, 385, 385, 417, 417, 421, 421, 428, 428, 447, 447, 462, 462, 494, 494, 515, 515, 530, 530, 578, 578, 580, 580]}}, "density_of_states": {"bin_width_cm-1": 40, "percent_of_modes": [9, 18, 9, 7, 3, 5, 9, 4, 4, 6, 4, 5, 8, 3, 5]}, "mean_frequency_cm-1": 246, "mean_frequency_by_element_cm-1": {"Tl": 62, "Sn": 196, "O": 385}, "debye_temperature_of_the_mean_frequency_K": 472, "widest_gap_cm-1": 6, "branch_groups": [{"branches": 68, "range_cm-1": [0, 552], "kinetic_energy_percent": {"O": 47, "Tl": 35, "Sn": 17}}, {"branches": 4, "range_cm-1": [558, 581], "kinetic_energy_percent": {"O": 97}}], "zero_point_energy_meV_per_atom": 45.8, "vibrational_free_energy_meV_per_atom": {"50 K": 44, "100 K": 39, "200 K": 20, "298 K": -9, "600 K": -136, "1000 K": -363}, "vibrational_entropy_J_per_K_mol_atoms": {"50 K": 6.3, "100 K": 13.3, "200 K": 24.0, "298 K": 32.0, "600 K": 48.0, "1000 K": 60.4}, "isochoric_heat_capacity_J_per_K_mol_atoms": {"50 K": 7.9, "100 K": 12.5, "200 K": 18.5, "298 K": 21.3, "600 K": 23.9, "1000 K": 24.6}, "isochoric_specific_heat_at_298_K_J_per_g_K": 0.223, "mean_on_site_force_constant_N_per_m": {"Tl": 60, "Sn": 364, "O": 155}, "rms_displacement_along_one_axis_at_298_K_Å": {"Tl": 0.135, "Sn": 0.079, "O": 0.097}, "rms_displacement_along_one_axis_at_0_K_Å": {"Tl": 0.041, "Sn": 0.032, "O": 0.058}, "rms_displacement_by_axis_at_298_K_Å": {"Tl": {"a": 0.141, "b": 0.112, "c": 0.148}, "Sn": {"a": 0.085, "b": 0.066, "c": 0.084}, "O": {"a": 0.101, "b": 0.087, "c": 0.103}}}, "structure": {"cell": {"a": 10.265, "b": 3.247, "c": 12.603}, "sites": [["Tl", "4c", 0.1416, 0.25, 0.1063], ["Tl", "4c", 0.2975, 0.25, 0.3469], ["Sn", "4c", 0.0348, 0.25, 0.6102], ["O", "4c", 0.049, 0.25, 0.3115], ["O", "4c", 0.2046, 0.25, 0.692], ["O", "4c", 0.3945, 0.25, 0.0123]], "relaxed_in": "r²SCAN", "starting_structure": "a calculated one from the Materials Project"}, "ground_state": {"method": "r²SCAN", "program": "dft", "energy_above_hull_meV_per_atom": 0, "magnetic_order": "none"}, "notes_on_the_results": {"notes": ["The optical frequencies at Γ are without the shift of the longitudinal modes, which takes none above the highest.", "The zone's boundary is listed only where a wave doubles the cell. The softest mode there has 77% of its kinetic energy on Tl and 16% on Sn, and moves the atoms mostly along a."]}, "run_times": {"this_property": ["r²SCAN single point (24 atoms, 64 k-points): 45 s on 4 vCPUs (AMD EPYC).", "r²SCAN single point, 134 runs: from 17 s (24 atoms, 64 k-points) to 94 s (96 atoms, 16 k-points) on 16 vCPUs (AMD EPYC), summing to 1.7 h.", "r²SCAN DFPT permittivity and Born charges with their ground state (24 atoms, 40 k-points, further k-points of its own for the field's response): 9.4 min on 4 vCPUs (Intel Xeon Platinum 8375C).", "phonopy, phonon spectrum and thermal properties from given force constants (24 atoms): 7 s on 4 vCPUs (Intel Xeon).", "phonopy, phonon density of states from given force constants (24 atoms): 2 s on 4 vCPUs (Intel Xeon).", "phonopy, phonon dispersion from given force constants (24 atoms): 2 s on 4 vCPUs (Intel Xeon).", "Together these used 28 vCPU-hours."]}}